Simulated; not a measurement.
{"formula": "Cu2InAlSe4", "space_group": "I-42m", "property": "point defect", "of": {"defect": "interstitial H"}, "method": {"name": "HSE06 supercell at one k-point, with the atoms held where r²SCAN left them after a search in PBEsol, and corrected for its size", "program": "VASP 6.6.1, with our DFT code for the band gap and the permittivities, and pydefect 0.10.1 for the correction", "known_error": "Hydrogen's levels were 0.09 eV from measured ones on average in eight semiconductors."}, "notes": ["Only its likeliest places were calculated, so a lower one may have been missed. Only the nearest neighbours are listed, so longer bonds may be left out.", "The remaining notes are on the crystal's structure and ground state.", "r²SCAN puts Cu's and Ag's filled d levels too high, so such a compound's gap is typically 0.6 to 1.1 eV too narrow, and can close."], "caution": "Some of these results are doubtful; see the notes after them.", "structure": {"cell": {"a": 5.694, "c": 11.354}, "sites": [["Cu", "4d", 0, 0.5, 0.25], ["In", "2a", 0, 0, 0], ["Al", "2b", 0, 0, 0.5], ["Se", "8i", 0.2341, 0.2341, 0.3673]], "relaxed_in": "r²SCAN", "starting_structure": "a calculated one from the Alexandria database"}, "values": {"host_band_gap_eV": 1.18, "stable_charges": [1, -1], "transition_levels": [{"charges": "+1/-1", "above_valence_band_eV": 0.88, "below_conduction_band_eV": 0.3}]}, "ground_state": {"method": "r²SCAN", "program": "our DFT code", "energy_above_hull_meV_per_atom": 5, "magnetic_order": "none"}, "notes_on_the_results": {"notes": ["Charges from +1 to −1 were calculated, in a supercell of 48 atoms whose images lie 10.6 Å apart. There, at one mean-value k-point, away from Γ, VASP relaxed eleven defect structures with PBEsol, and then, with r²SCAN, the best at each charge that the defect held. A relaxation stops, often at its first step in the second functional, once it is predicted to gain under 4 meV more in the first or 8 meV in the second, and that gain is counted. One that runs out of steps may have up to 50 meV left. The size correction (after Kumagai and Oba) uses a static permittivity of 9.9 to 10.8 by axis, from our DFT code's perturbation theory with r²SCAN. That functional gives this crystal a direct gap of only 0.43 eV, so the permittivity is a rough one, from a coarse k-mesh that avoids the points of high symmetry.", "VASP then ran HSE06 on two of the defect's structures and on the perfect cell, with the atoms held. Those are the states that were stable in r²SCAN or might become so, and the hybrid hasn't tested any other charge. The valence-band top is the perfect cell's highest level, moved by r²SCAN's step from its k-point to the true top, and the gap of 1.2 eV is HSE06's by our DFT code.", "As the Fermi level rises through the gap, the defect's charge goes from +1 to −1. (+1/−1) lies 0.88 eV above the valence-band top and 0.30 eV below the conduction-band bottom. It takes more than one electron at once (negative U), and there the charge 0 lies 0.28 eV higher by a hydrogen-like estimate.", "Counting from the valence-band top, the study from r²SCAN's energies, in the same gap, has (+1/−1) at 0.87 eV.", "At a charge of +1, it has 1 Se at 1.56 Å and 1 Cu at 1.80 Å. At a charge of −1, it has 1 Al at 1.69 Å and 1 In at 1.98 Å.", "Another form of this crystal is 1 meV per atom lower, so this one may be unstable to a distortion that this supercell can't hold."]}, "run_times": {"this_property": ["Our DFT code, r²SCAN single point (8 atoms, 75 k-points): 9 s on 4 vCPUs (Intel Xeon).", "Our DFT code, HSE06 single point with band energies (8 atoms, 75 k-points, bands at 1 k-point): 45 s on 16 vCPUs (Intel Xeon).", "Our DFT code, r²SCAN single point with band energies (8 atoms, 5×5×5 k-mesh, bands at 4 k-points): 9 s on 4 vCPUs (Intel Xeon).", "Our DFT code, r²SCAN DFPT permittivity and Born charges with their ground state (8 atoms, 75 k-points): 17 min on 4 vCPUs (Intel Xeon).", "Our DFT code, r²SCAN DFPT Γ-point phonons with their ground state (8 atoms, 75 k-points): 16 min on 16 vCPUs (Intel Xeon).", "pydefect, finite-size charge corrections, 13 runs: 2 to 3 s each on 4 vCPUs, summing to 31 s.", "Its runs, timed or not, include those on the perfect crystal, and the semilocal search for the defect's structures."]}}